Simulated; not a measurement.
{"formula": "Hf4NiIr", "space_group": "I422", "property": "plasma frequency and Fermi velocity", "method": {"name": "r²SCAN", "program": "The DFT code and BoltzTraP2 26.3.1", "known_error": "In our tests on 28 metals, its plasma frequencies missed the measured ones by 13% in the median and were mostly too high, most of all in the magnets Fe and FeSn, at 1.7 and 2.6 times the measured."}, "notes": ["BoltzTraP2 interpolated the bands from 405 irreducible k-points. The sums over the Fermi surface are at 300 K, without spin–orbit coupling. The plasma frequency is Drude's, unscreened. All electrons are taken to have one mean free path λ, which isn't calculated. Correlations that make electrons heavier are left out.", "These are the figures of the magnetic order that is given, and can change much with that order."], "caution": "The crystal's structure or ground state is in some doubt; see the notes after the results.", "values": {"plasma_frequency_eV": 2.63, "rms_fermi_velocity_1e5_m_per_s": 1.95, "resistivity_times_mean_free_path_1e-16_ohm_m2": 16.2, "lowest_plasma_frequency_eV": 2.52, "highest_plasma_frequency_eV": 2.84, "resistivity_times_mean_free_path_along_best_axis_1e-16_ohm_m2": 16.2, "resistivity_times_mean_free_path_along_worst_axis_1e-16_ohm_m2": 16.4, "spin_polarisation_of_current_percent": -20}, "structure": {"cell": {"a": 6.424, "c": 5.456}, "sites": [["Hf", "8j", 0.3313, 0.8313, 0.25], ["Ni", "2a", 0, 0, 0], ["Ir", "2b", 0, 0, 0.5]], "relaxed_in": "r²SCAN", "starting_structure": "a calculated one, made by putting other elements into a structure from the Materials Project or the Crystallography Open Database and relaxing it with the learned potential PET-OMat"}, "ground_state": {"method": "r²SCAN", "program": "dft", "energy_above_hull_meV_per_atom": 44, "magnetic_order": "ferromagnetic", "kind_of_order_is_decided_in_this_method": false}, "notes_on_the_results": {"notes": ["The plasma frequency is 2.52 eV in the ab plane and 2.84 along c, with a root mean square of 2.63.", "The resistivity times λ is 16.2 × 10⁻¹⁶ Ω m² in the ab plane and 16.4 along c, with a harmonic mean of 16.2.", "The mean plasma frequency is 1.66 eV for the majority spin and 2.04 eV for the minority spin, which add in squares. In these sums the two spins have 0.66 and 0.64 states per eV and atom, with root-mean-square velocities of 1.74 and 2.15 × 10⁵ m/s. With one relaxation time, the current's spin polarisation is 20%, in favour of the minority spin.", "The remaining notes are on the crystal's structure and ground state.", "The magnetic order is undecided, since the lowest states are too close to rank with confidence. DFT often gives a metal weak moments that the real one lacks, so this one's may not be real.", "The moments vanish in a run with spin–orbit coupling, so the magnetic order that is given may exist only without it."]}, "run_times": {"this_property": ["r²SCAN single point with band energies (6 atoms, 768 k-points, bands at 75 k-points, spin-polarised): 69 s on 4 vCPUs (AMD EPYC).", "r²SCAN single point with band energies, 4 runs (6 atoms, 768 k-points, spin-polarised): from 27 s (bands at 180 k-points) to 40 s (bands at 320 k-points) on 16 vCPUs (AMD EPYC), summing to 2.4 min.", "BoltzTraP2, band interpolation and Boltzmann transport, 3 runs (6 atoms, 12 bands): from 6 s (75 irreducible k-points) to 8 s (405 irreducible k-points) on 4 vCPUs (AMD EPYC), summing to 20 s.", "Together these used 44 vCPU-minutes."]}}